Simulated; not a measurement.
{"formula": "(NH4)2Mn(H2P2O7)2·2H2O", "space_group": "P-1", "property": "magnetic ordering temperature, exchange couplings and magnons", "method": {"name": "r²SCAN+U+rVV10 (U = 1.7 eV on Mn) fit to collinear orders' energies, with a classical Monte Carlo", "program": "The DFT code and UppASD 6.0.2", "known_error": "On oxides and fluorides with a U it was mostly too low, and came within a quarter of the measured ordering temperature for 7 of 9 in our first test but only 1 of 11 in a second, where it gave 0.1 to 2 times the measured one, and it was far too high for a ferromagnetic iodide."}, "notes": ["These values belong to the calculated collinear order, which may well not be the real one, and another order would have others.", "The couplings are from the energies of collinear orders, with the relaxed crystal held. 14 runs were made, in cells of up to 78 atoms. The k-meshes have 18 points.", "The model leaves out anisotropy, which can hold a collinear order against a small gain.", "The Curie–Weiss temperature is much rougher than an ordering temperature, and can have the wrong sign where couplings compete.", "A coupling's neighbours are the number of such pairs that an atom of its first site has, on average.", "With the same couplings, quantum spins S would have mean-field and Curie–Weiss temperatures (S + 1)/S times as large as these classical ones.", "With a U the couplings and magnons may still be too strong. Classical spins order too low, which can hide that in the temperature.", "The remaining notes are on the crystal's structure and ground state.", "In our tests on oxides of divalent Mn or Ni, the gap in r²SCAN with a U was mostly too narrow, by up to 1.8 eV.", "r²SCAN+U+rVV10 can choose the wrong magnetic order, or give one to a crystal that really has none."], "caution": "Some of these results are doubtful; see the notes after them.", "structure": {"cell": {"a": 6.946, "b": 7.309, "c": 7.82, "alpha": 78.63, "beta": 69.38, "gamma": 87.04}, "sites": [["N", "2i", 0.4175, 0.7835, 0.1973], ["H", "2i", 0.1099, 0.2162, 0.6482], ["H", "2i", 0.1233, 0.3464, 0.785], ["H", "2i", 0.2487, 0.4723, 0.035], ["H", "2i", 0.3229, 0.8933, 0.1794], ["H", "2i", 0.3521, 0.6617, 0.1949], ["H", "2i", 0.4373, 0.7727, 0.3236], ["H", "2i", 0.4119, 0.2203, 0.4365], ["H", "2i", 0.4421, 0.1931, 0.9083], ["Mn", "1a", 0, 0, 0], ["P", "2i", 0.153, 0.2346, 0.267], ["P", "2i", 0.267, 0.7096, 0.7359], ["O", "2i", 0.0498, 0.2398, 0.7754], ["O", "2i", 0.0893, 0.7355, 0.645], ["O", "2i", 0.1936, 0.1127, 0.1229], ["O", "2i", 0.2187, 0.1599, 0.4301], ["O", "2i", 0.2439, 0.5123, 0.8459], ["O", "2i", 0.2553, 0.4312, 0.1678], ["O", "2i", 0.2631, 0.8608, 0.8413], ["O", "2i", 0.4579, 0.7302, 0.5517]], "relaxed_in": "r²SCAN+U+rVV10 (U = 1.7 eV on Mn)", "starting_structure": "a measured one from the Crystallography Open Database"}, "values": {"curie_temperature_K": null, "mean_field_temperature_K": null, "curie_weiss_temperature_K": -0.27, "model_keeps_the_order": false, "magnon_bandwidth_meV": null, "mean_spins_with_what_they_induce_μB": {"Mn": 5.0}, "chief_couplings": [{"pair": "Mn–Mn", "distance_Å": 6.95, "neighbours": 2, "J_meV": -0.01}, {"pair": "Mn–Mn", "distance_Å": 7.31, "neighbours": 2, "J_meV": -0.01}, {"pair": "Mn–Mn", "distance_Å": 7.82, "neighbours": 2, "J_meV": -0.02}, {"pair": "Mn–Mn", "distance_Å": 8.43, "neighbours": 2, "J_meV": 0.0}]}, "ground_state": {"method": "r²SCAN+U+rVV10", "program": "dft", "energy_above_hull_meV_per_atom": 5, "magnetic_order": "ferromagnetic", "kind_of_order_is_decided_in_this_method": false}, "notes_on_the_results": {"notes": ["They are fitted to E = −Σ J e·e over pairs of unit vectors, so a positive J favours parallel spins. There are 4 couplings, out to 8.4 Å, which take in those of longer bonds. The fit misses the energies by 0.00 meV per spin, where those energies span 0.07 meV per spin. One of the orders lies 0.07 meV per spin below the calculated order.", "All of one atom's couplings add up to: Mn −0.07 meV.", "Cooled in UppASD, the model ends in another collinear order, 0.07 meV per spin below this order. In that state the Mn–Mn pairs at 7.31 Å that are parallel in this order have a mean cosine of −1.00, and the Mn–Mn pairs at 7.82 Å that are parallel in this order have a mean cosine of −1.00.", "In a classical Monte Carlo (UppASD) the cooled state orders at 0.16 K, against 0.25 K in mean field. Since that state isn't the collinear order that was calculated, neither of its temperatures is given as a value.", "The remaining notes are on the crystal's structure and ground state.", "Its volume ends 5% smaller than in the measured structure from which it began. The calculation leaves out thermal and zero-point expansion.", "The magnetic order is undecided, since the lowest states are too close to rank with confidence.", "The gap depends on the order: in r²SCAN+U+rVV10 and on the same k-points, another state, with opposed spins and no net moment, has a gap that is 0.08 eV wider."]}, "run_times": {"this_property": ["r²SCAN+U+rVV10 single point, 14 runs (78 atoms, 18 k-points, spin-polarised): 14 to 23 s each on 16 vCPUs (AMD EPYC), summing to 4.1 min.", "UppASD, classical Heisenberg Monte Carlo temperature scan with the model's ground state (1 spin and 4 couplings per cell, supercells of some thousands of spins): 34 s on 16 vCPUs (AMD EPYC).", "Together these used 75 vCPU-minutes."]}}